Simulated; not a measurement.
{"formula": "C14H9CuNO5", "space_group": "P2_1", "property": "Bader charges", "method": {"name": "r²SCAN+rVV10, with Bader's analysis of the density", "program": "our DFT code", "known_error": "In our tests on over 100 crystals, our DFT code's and VASP's mean charges of an element differed by 0.01 e in the median, and by about 0.3 e at most, in perchlorates, where our DFT code's match a calculation with all the electrons."}, "notes": ["Sites are numbered by element in the order of the structure's list, and are given only where an element's atoms differ by 0.05 e or more.", "A Bader charge is not an oxidation state: in a salt it's usually smaller, and in an alloy it also counts how the atoms share the space.", "Our own script averages the atoms' charges, and gives any maximum of the density on a bond between two like atoms of a non-metal or metalloid to those atoms.", "The remaining notes are on the crystal's structure and ground state.", "r²SCAN binds monovalent Cu in oxides too weakly against divalent Cu and the metal, by about 0.1 eV for each Cu atom in our test against measurement. So it makes Cu₂O unstable against CuO and Cu, though the real one is stable.", "Without a U, the gap in r²SCAN+rVV10 of a compound with moments on an open d shell can be several times too narrow.", "r²SCAN+rVV10 can choose the wrong magnetic order, or give one to a crystal that really has none."], "caution": "The crystal's structure or ground state is in some doubt; see the notes after the results.", "values": {"mean_charges_e": {"N": -1.3, "H": 0.09, "Cu": 1.27, "C": 0.38, "O": -1.22}, "charges_of_unlike_sites_e": {"H1": 0.08, "H2": 0.11, "H3": 0.04, "H4": 0.14, "H5": 0.12, "H6": 0.07, "H7": 0.1, "H8": 0.06, "H9": 0.1, "C1": 0.44, "C2": 0.05, "C3": -0.03, "C4": 0.32, "C5": -0.05, "C6": -0.03, "C7": 0.01, "C8": -0.03, "C9": 1.32, "C10": -0.03, "C11": -0.04, "C12": 1.7, "C13": -0.04, "C14": 1.71, "O1": -1.2, "O2": -1.22, "O3": -1.2, "O4": -1.21, "O5": -1.26}, "mean_basin_volumes_Å3": {"N": 11.4, "H": 5.8, "Cu": 11.1, "C": 9.2, "O": 15.4}}, "structure": {"cell": {"a": 8.053, "b": 5.285, "c": 13.422, "beta": 98.33}, "sites": [["N", "2a", 0.0916, 0.0047, 0.2306], ["H", "2a", -0.0179, 0.7266, 0.3062], ["H", "2a", 0.0454, 0.5309, 0.0346], ["H", "2a", 0.0561, 0.2339, 0.4104], ["H", "2a", 0.1425, 0.5993, 0.7348], ["H", "2a", 0.1772, 0.9656, 0.8537], ["H", "2a", 0.1735, 0.3325, 0.5845], ["H", "2a", 0.1836, 0.6502, 0.2764], ["H", "2a", 0.3402, 0.5432, 0.4305], ["H", "2a", 0.4446, 0.6349, 0.6103], ["Cu", "2a", 0.4519, 0.4124, 0.8669], ["C", "2a", 0.047, 0.6523, 0.7801], ["C", "2a", 0.0657, 0.8495, 0.847], ["C", "2a", 0.0578, 0.3844, 0.0916], ["C", "2a", 0.1089, 0.7982, 0.3046], ["C", "2a", 0.1419, 0.1005, 0.4526], ["C", "2a", 0.188, 0.8775, 0.4085], ["C", "2a", 0.1965, 0.2281, 0.098], ["C", "2a", 0.2055, 0.1556, 0.5517], ["C", "2a", 0.2213, 0.0372, 0.1736], ["C", "2a", 0.3009, 0.7142, 0.4651], ["C", "2a", 0.312, 0.987, 0.6099], ["C", "2a", 0.3092, 0.2459, 0.0205], ["C", "2a", 0.3605, 0.7655, 0.5654], ["C", "2a", 0.3749, 0.0434, 0.7187], ["O", "2a", 0.263, 0.388, 0.9455], ["O", "2a", 0.3302, 0.2624, 0.7487], ["O", "2a", 0.3447, 0.8911, 0.1932], ["O", "2a", 0.4411, 0.1152, 0.0247], ["O", "2a", 0.4587, 0.8853, 0.772]], "relaxed_in": "r²SCAN+rVV10", "starting_structure": "a measured one from the Crystallography Open Database"}, "ground_state": {"method": "r²SCAN+rVV10", "program": "our DFT code", "energy_above_hull_meV_per_atom": 222, "magnetic_order": "ferromagnetic", "kind_of_order_is_decided_in_this_method": false}, "notes_on_the_results": {"notes": ["The remaining notes are on the crystal's structure and ground state.", "The magnetic order is undecided, since the lowest states are too close to rank with confidence."]}, "run_times": {"this_property": ["Our DFT code, r²SCAN+rVV10 single point with Bader charges (60 atoms, 72 k-points, spin-polarised): 3.1 min on 16 vCPUs (AMD EPYC)."]}}